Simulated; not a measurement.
{"material": "amorphous Ge₃₃Ti₂₇Si₂₄Ta₁₆ oxide", "family": "optical oxide films and glasses", "design": {"base": "Ge", "second": "Ti", "second_percent": 27, "third": "Si", "third_percent": 24, "fourth": "Ta", "fourth_percent": 16}, "nominal_atomic_percent": {"Ge": 10.71, "O": 67.53, "Si": 7.79, "Ta": 5.19, "Ti": 8.77}, "method": "One cell of this glass, which learned potentials quenched from the melt and DFT then relaxed. One cell's values scatter about the glass's. Springs kept the hot anions from pairing. So fast a quench leaves more disorder than a real glass has, and the composition may really crystallise or unmix. VASP then calculated the cells in r²SCAN+rVV10 at one k-point, without spin. A cell counts as relaxed if no force is over 0.15 eV/Å. A learned potential proposes how the ions follow a strain or a field, and directions in which it slides are pinned. That can leave one cell's modulus a fifth too high. The moduli are Voigt's averages, an upper bound. Neighbours are counted within 1.32 times the cation's usual distance to its three nearest anions, and their means are over the cations. The mean bond length averages each kind of bond's median. The formation energy is from the elements' crystals and molecules, whose runs had their own cutoff and k-meshes, with no correction. The electrons' responses are plain r²SCAN's. The spectrum is of independent electrons on a finer mesh, with the empty bands raised by HSE06's shift. Tauc's line is fitted where α is 30,000 to 200,000 per cm, and no gap is given where it ends well below the cells' lowest transitions. The index is at 633 nm, from ε∞ in a finite field, with that spectrum's dispersion.", "check_against_measurements": {"summary": "Against measurements on dense films and bulk glasses of oxides and oxynitrides, this method's mean error, and its root-mean-square error in a change, were: density 1% low and 5% (45 cases); Young's modulus 18% low and 21% (29 cases); index 1% high and 3% (34 cases); dielectric constant κ 3% low and 37% (76 cases); Tauc gap 13% low and 23% (31 cases, and 1 with no value). Over amorphous materials of all sorts, they were 1% high and 2% for 50 bond lengths, and 1% high and 13% for 53 coordination numbers. No formation energy or thermal conductivity was compared.", "properties": {"density": {"bar": "met", "least_change_taken_as_resolved": "12%"}, "Young's modulus": {"bar": "missed, with an error in a change of 21% (23% among films), against a bar of 11% and 64% for predicting no change", "least_change_taken_as_resolved": "26%"}, "refractive index": {"bar": "missed, with an error in a change of 4.1% among films, against a bar of 3.5% and 19% for predicting no change", "least_change_taken_as_resolved": "7%"}, "dielectric constant κ": {"bar": "missed, with an error in a change of 37% (45% among films), against a bar of 15% and 90% for predicting no change", "least_change_taken_as_resolved": "57%"}, "Tauc gap": {"bar": "missed, with an error in a change of 23%, against a bar of 9% and 39% for predicting no change", "least_change_taken_as_resolved": "26%"}, "mean bond length": {"bar": "missed, with an error in a change of 2.7% among films, against a bar of 2% and 22% for predicting no change", "least_change_taken_as_resolved": "4%"}, "mean coordination number": {"bar": "missed, with an error in a change of 13% (15% among films), against a bar of 10% and 69% for predicting no change", "least_change_taken_as_resolved": "17%"}}}, "atoms_in_the_cell": {"Ge": 11, "O": 66, "Si": 8, "Ta": 4, "Ti": 9}, "density_g_per_cm3": 3.539, "youngs_modulus_gpa": 50.232, "mean_coordination": 4.406, "mean_bond_length_angstrom": 1.778, "formation_energy_ev_per_atom": -2.608, "static_dielectric_constant": 7.581, "refractive_index": 1.746, "tauc_gap_ev": 4.698, "bulk_modulus_gpa": 23.504, "shear_modulus_gpa": 21.958, "electronic_dielectric_constant": 2.954, "hse06_gap_between_levels_at_gamma_ev": 4.876, "failures": [], "structure_from_the_learned_potential": {"cubic_cell_side_angstrom": 11.563, "positions_angstrom": {"Ge": [[3.231, 4.375, 8.082], [5.036, 10.464, 6.353], [10.636, 6.402, 2.338], [0.66, 8.754, 1.227], [10.705, 5.648, 9.666], [3.211, 6.087, 5.668], [5.599, 7.58, 7.395], [5.842, 8.39, 0.819], [2.773, 4.643, 3.19], [10.924, 3.773, 7.218], [11.374, 3.888, 3.998]], "O": [[4.959, 6.94, 1.126], [2.232, 8.398, 8.465], [8.181, 2.646, 10.824], [3.237, 2.97, 3.426], [3.79, 1.836, 1.066], [5.296, 0.492, 7.014], [7.438, 1.629, 8.289], [6.979, 4.442, 9.203], [9.084, 6.11, 9.992], [5.076, 9.489, 11.245], [4.655, 5.372, 8.443], [3.008, 0.488, 10.731], [11.448, 2.514, 0.836], [11.043, 5.448, 7.906], [1.986, 5.441, 8.665], [1.927, 2.997, 10.745], [7.283, 7.914, 11.497], [4.179, 10.916, 1.99], [10.561, 3.954, 5.527], [0.773, 2.81, 7.537], [5.538, 1.98, 10.017], [11.153, 9.143, 11.47], [10.203, 0.556, 2.115], [7.6, 0.09, 2.493], [3.176, 4.46, 6.324], [6.115, 9.156, 6.814], [0.086, 2.255, 3.475], [5.325, 3.817, 2.14], [9.595, 3.204, 8.155], [10.709, 9.623, 5.238], [2.103, 9.624, 0.719], [4.608, 3.997, 11.074], [3.334, 10.077, 6.491], [3.681, 5.911, 4.013], [6.211, 9.303, 2.237], [10.921, 0.504, 6.989], [1.629, 6.772, 6.072], [6.843, 5.03, 0.285], [1.258, 4.85, 4.02], [3.643, 2.783, 8.667], [0.528, 7.004, 1.51], [0.186, 7.07, 9.885], [2.18, 0.492, 7.944], [5.342, 1.352, 3.126], [6.704, 6.214, 7.189], [11.22, 8.201, 7.755], [10.376, 7.428, 3.734], [4.222, 10.323, 8.992], [9.187, 0.311, 4.59], [10.449, 4.73, 2.783], [0.336, 9.418, 2.824], [9.128, 0.134, 9.568], [0.574, 10.464, 9.038], [1.298, 0.567, 1.801], [9.334, 9.779, 3.016], [5.458, 7.959, 9.105], [8.544, 10.533, 7.25], [2.99, 5.022, 1.512], [11.172, 4.327, 10.649], [5.893, 3.49, 7.08], [4.232, 7.302, 6.364], [11.288, 1.771, 9.855], [5.548, 10.602, 4.681], [9.301, 6.535, 1.247], [9.247, 9.191, 9.384], [6.832, 10.278, 9.362]], "Si": [[9.089, 11.388, 3.032], [5.445, 9.496, 9.666], [8.352, 10.467, 8.867], [11.524, 1.476, 2.056], [6.108, 4.867, 7.903], [0.321, 2.892, 10.889], [10.595, 9.037, 3.735], [4.446, 2.48, 2.438]], "Ta": [[11.088, 9.007, 9.547], [5.841, 11.06, 2.945], [1.145, 7.028, 7.868], [2.775, 11.41, 0.889]], "Ti": [[8.902, 1.933, 9.312], [8.112, 6.34, 11.514], [3.634, 2.344, 10.627], [9.827, 11.008, 6.051], [4.757, 5.121, 0.975], [2.624, 10.269, 8.169], [5.685, 1.906, 8.053], [0.545, 1.069, 8.245], [6.584, 3.523, 10.672]]}}, "structure_relaxed_by_dft": {"cubic_cell_side_angstrom": 11.492, "positions_angstrom": {"Ge": [[3.233, 4.341, 8.017], [5.057, 10.392, 6.339], [10.539, 6.332, 2.335], [0.653, 8.668, 1.223], [10.616, 5.654, 9.61], [3.236, 6.057, 5.607], [5.602, 7.508, 7.4], [5.75, 8.349, 0.826], [2.689, 4.604, 3.136], [10.841, 3.765, 7.2], [11.245, 3.826, 3.971]], "O": [[4.828, 6.914, 1.078], [2.252, 8.374, 8.432], [8.157, 2.591, 10.843], [3.141, 2.923, 3.379], [3.775, 1.783, 1.035], [5.295, 0.505, 6.982], [7.447, 1.575, 8.317], [6.932, 4.331, 9.181], [8.976, 6.079, 9.89], [4.991, 9.493, 11.204], [4.671, 5.348, 8.342], [2.977, 0.449, 10.617], [11.443, 2.533, 0.854], [10.987, 5.451, 7.854], [2.006, 5.422, 8.62], [1.917, 2.975, 10.592], [7.191, 7.9, 11.416], [4.137, 10.821, 2.037], [10.446, 3.887, 5.51], [0.783, 2.831, 7.535], [5.515, 1.913, 10.012], [11.064, 9.126, 11.418], [10.145, 0.54, 2.037], [7.545, 0.094, 2.362], [3.174, 4.421, 6.254], [6.13, 9.102, 6.856], [0.087, 2.192, 3.472], [5.24, 3.797, 2.113], [9.515, 3.237, 8.171], [10.617, 9.6, 5.207], [2.118, 9.49, 0.696], [4.565, 3.969, 10.968], [3.343, 10.014, 6.422], [3.632, 5.867, 3.93], [6.157, 9.209, 2.264], [10.83, 0.566, 6.931], [1.665, 6.77, 6.031], [6.772, 5.012, 0.299], [1.174, 4.839, 3.966], [3.695, 2.753, 8.592], [0.513, 6.912, 1.501], [0.174, 7.07, 9.841], [2.172, 0.521, 7.821], [5.3, 1.348, 3.14], [6.767, 6.183, 7.211], [11.175, 8.203, 7.703], [10.288, 7.363, 3.735], [4.218, 10.302, 8.898], [9.085, 0.329, 4.506], [10.29, 4.658, 2.764], [0.339, 9.339, 2.817], [9.15, 0.089, 9.56], [0.58, 10.463, 8.988], [1.299, 0.509, 1.762], [9.26, 9.702, 2.964], [5.398, 7.915, 9.105], [8.466, 10.528, 7.21], [2.896, 4.945, 1.444], [11.103, 4.352, 10.613], [5.939, 3.451, 7.003], [4.311, 7.251, 6.26], [11.162, 1.791, 9.811], [5.654, 10.529, 4.698], [9.23, 6.523, 1.213], [9.154, 9.085, 9.298], [6.791, 10.257, 9.367]], "Si": [[9.019, 11.312, 2.948], [5.401, 9.467, 9.627], [8.301, 10.412, 8.83], [11.476, 1.445, 2.033], [6.137, 4.815, 7.848], [0.323, 2.91, 10.82], [10.513, 8.973, 3.717], [4.383, 2.446, 2.427]], "Ta": [[11.002, 8.997, 9.492], [5.824, 10.991, 2.944], [1.161, 7.007, 7.822], [2.78, 11.284, 0.861]], "Ti": [[8.92, 1.908, 9.341], [8.023, 6.323, 11.429], [3.624, 2.277, 10.536], [9.73, 10.99, 5.99], [4.665, 5.086, 0.932], [2.612, 10.234, 8.09], [5.709, 1.899, 8.027], [0.541, 1.067, 8.194], [6.555, 3.457, 10.676]]}}, "run_times": ["melt and quench on the learned potential PET-MAD-S 1.6 (with VASP's single points, to correct its pressure), 6 runs (98 to 102 atoms): 4,420 to 6,278 s each on 4 vCPUs (Intel Xeon).", "r²SCAN+rVV10 relaxation in VASP, 6 runs (98 to 102 atoms): 1,030 to 11,069 s each on 16 vCPUs (AMD EPYC, Intel Xeon).", "r²SCAN response to a field in VASP, 4 runs (98 to 102 atoms): 1,526 to 3,514 s each on 16 vCPUs (AMD EPYC, Intel Xeon).", "r²SCAN+rVV10 force constants in VASP, 4 runs (98 to 102 atoms): 1,141 to 1,921 s each on 16 vCPUs (AMD EPYC, Intel Xeon).", "r²SCAN+rVV10 elastic constants in VASP, 6 runs (98 to 102 atoms): 1,865 to 3,988 s each on 16 vCPUs (AMD EPYC, Intel Xeon).", "HSE06 levels in VASP, 4 runs (98 to 102 atoms): 256 to 348 s each on 16 vCPUs (AMD EPYC, Intel Xeon).", "r²SCAN optical spectrum in VASP, 4 runs (98 to 102 atoms): 557 to 1,030 s each on 16 vCPUs (AMD EPYC, Intel Xeon).", "r²SCAN response to a field in VASP (again, by damped steps, as the Born charges had missed their sum rule), 2 runs (98 atoms): 2,038 to 3,858 s each on 16 vCPUs (Intel Xeon)."]}